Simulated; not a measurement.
{"formula": "AgGaTeS", "space_group": "I2_12_12_1", "property": "dielectric response", "method": {"name": "r²SCAN perturbation theory for the field, and r²SCAN+rVV10 finite displacements for the vibrations, at 0 K", "program": "dft", "known_error": "In our tests against measurements, in r²SCAN, electronic permittivities over 5, in transition metals' compounds, were typically 16% too high (12 crystals)."}, "notes": ["In our tests on crystals that have gaps under 1.5 eV and no Pb or Bi, the electronic permittivity was up to 40% off.", "The indices and the reflectance, at normal incidence, hold well below the gap and above the vibrations, and the polarisability is by Clausius and Mossotti's relation. A single permittivity is a mean over directions, and the single index and the reflectance follow from the mean electronic permittivity. The principal indices are listed lowest first, and the birefringence is their spread.", "Tensors have x along a and y in the plane of a and b, and a Born tensor is that of the atom at its site's listed position, with a row for each direction of the field.", "The listed frequencies are harmonic, at Γ and transverse, with each degenerate set given once, and a negative one is imaginary. Stability away from Γ wasn't calculated.", "The values leave out spin–orbit coupling.", "The remaining notes are on the crystal's structure and ground state.", "r²SCAN+rVV10 puts Cu's and Ag's filled d levels too high, so such a compound's gap is typically 0.6 to 1.1 eV too narrow, and can close."], "caution": "Some of these results are doubtful; see the notes after them.", "values": {"static_permittivity": null, "electronic_permittivity": 7.97, "ionic_permittivity": null, "refractive_index": 2.82, "principal_refractive_indices": [2.794, 2.816, 2.858], "birefringence": 0.064, "reflectance_below_the_gap": 0.227, "electronic_polarisability_Å3_per_formula_unit": 16.8, "static_permittivity_tensor": null, "electronic_permittivity_tensor": [[7.8, 0, 0], [0, 8.17, 0], [0, 0, 7.93]], "born_charges_e": [{"site": "Ag", "mean": 1.13, "tensor": [[1.16, 0.16, 0], [0, 1.21, 0], [0, 0, 1.03]]}, {"site": "Ga", "mean": 2.71, "tensor": [[2.62, 0.28, 0], [-0.29, 2.68, 0], [0, 0, 2.82]]}, {"site": "Te", "mean": -1.52, "tensor": [[-1.18, 0, 0], [0, -1.73, -0.58], [0, -0.45, -1.67]]}, {"site": "S", "mean": -2.32, "tensor": [[-2.61, 0, -0.83], [0, -2.16, 0], [-0.83, 0, -2.18]]}], "infrared_active_frequencies_cm-1": [-17, 36, 54, 75, 81, 113, 132, 134, 148, 187, 199, 207, 219, 225, 304, 325, 330], "permittivity_that_each_adds": null, "other_optical_frequencies_cm-1": [55, 132, 198, 296], "highest_polar_longitudinal_frequency_cm-1": 350}, "structure": {"cell": {"a": 5.803, "b": 6.272, "c": 11.094}, "sites": [["Ag", "4c", 0, 0.25, 0.0898], ["Ga", "4c", 0, 0.25, 0.6168], ["Te", "4a", 0.2521, 0, 0.25], ["S", "4b", 0.25, 0.5513, 0]], "relaxed_in": "r²SCAN+rVV10", "starting_structure": "a calculated one from the Open Quantum Materials Database"}, "ground_state": {"method": "r²SCAN+rVV10", "program": "dft", "energy_above_hull_meV_per_atom": 34, "magnetic_order": "none"}, "notes_on_the_results": {"notes": ["The least direct gap is only 1.12 eV in r²SCAN+rVV10, whose gaps are usually too narrow, so the electronic permittivity and the figures that grow with it may be too large. In our tests r²SCAN's ε∞ was 7% above measurement in GaAs, but 29% in Cu₂O, whose band edge has d states.", "The static permittivity is too unsure to count as a result. A polar vibration, at 17i cm⁻¹, is too near zero to tell whether the crystal would distort, since for such a vibration a real frequency under 20 cm⁻¹ can't be told from an imaginary one. From the electrons and the real vibrations alone, the static permittivity would be 10.8 along a, 10.5 along b and 10.8 along c, with a mean of 10.7.", "The lowest optical vibration's kinetic energy is 72% Ag and 16% Te, and the highest one's 88% S and 12% Ga."]}, "run_times": {"this_property": ["r²SCAN+rVV10 finite-difference Γ-point phonons with their ground state, 2 runs (8 atoms): 68 s (128 k-points) and 2.9 min (432 k-points) on 16 vCPUs (AMD EPYC).", "r²SCAN DFPT permittivity and Born charges with their ground state (8 atoms, 128 k-points, 432-point k-mesh for the density and further k-points of its own for the field's response): 66 s on 16 vCPUs (AMD EPYC).", "Together these used 83 vCPU-minutes."]}}